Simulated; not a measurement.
{"material": "amorphous SiO₂/largely crystalline HfO₂ with an oxide layer of 75% In and 25% Mg", "family": "dipole layers between amorphous silica and largely crystalline hafnia", "design": {"dopant": "Mg", "codopant": "In", "share": 75}, "added_cations_1e14_per_cm2": {"In": 5.44, "Mg": 1.81}, "method": "Learned potentials made this structure. NEP89 quenched the two films, and PET-MAD relaxed them, and then, with every mass set to 25 u, melted the middle of the stack at 5000 K, held it at 3200 K for 4.5 ps, cooled it to 1400 K in 9 ps and then to 100 K, and relaxed it. r²SCAN at 500 eV (PAW, Γ point, dipole correction) then relaxed it for up to 12 steps, towards 0.12 eV/Å. Atoms tagged 0 stayed where the potentials put them, and those tagged 2 moved as one body. The undoped stacks' and crystalline oxides' values were calculated beforehand in the DFT code, with the same PAW files. A threshold shift is the vacuum step of a blank, which is the same stack with a layer of HfO₂, less this stack's.", "check_against_measurements": "This method missed its check: for six elements, differences between mean shifts were 0.32 V off, where 0.25 was allowed and predicting no change gives 0.44. That supports a large change's direction, and not its size. The other quantities are unchecked. No measured shift was compared for In.", "limits": "There is no silicon channel, gate metal or fixed charge, and the layer was put at the interface by hand. The potentials have no explicit long-range electrostatics. PET-MAD's energies favour large dipoles more than r²SCAN's do, so it probably exaggerates differences between layers. The slab's free faces can set its gap. The melt's height is fixed by an assumed volume for each oxide, which the added thickness mostly repeats.", "note": "This is one small glass. Its step scatters from glass to glass by 0.6 to 1.2 V, depending on the layer, so only the mean of many is a prediction. A state's shares are as the DFT code divides it among the atoms, and another division would give other shares.", "zero_of_the_shifts": "The blank only adds HfO₂ to HfO₂, which should shift nothing, yet its vacuum step lies 0.26 ± 0.05 V from that of the stack with no layer, for an unknown cause. So the zero of these shifts is unsure by about that much, and those from the blank were mostly more negative than the measured ones.", "threshold_shift_of_all_cells_V": {"mean": -0.276, "standard_error": 0.065, "cells": 128, "mean_from_the_stack_with_no_layer": -0.012}, "r2SCAN": {"vacuum_step_hafnia_less_silica_eV": -0.842, "slab_gap_eV": 2.794, "highest_filled_state_shares": {"O": 0.95, "Si": 0.0, "Hf": 0.04, "Mg": 0.0, "In": 0.01}, "lowest_empty_state_shares": {"O": 0.56, "Si": 0.05, "Hf": 0.02, "Mg": 0.01, "In": 0.36}, "threshold_shift_V": -1.054, "largest_force_left_eV_per_angstrom": 0.091, "dopants": {"In": {"effective_coordination_number": 4.54, "oxygen_bond_angstrom": 2.103, "share_of_its_oxygens_on_Si": 0.64, "share_of_its_oxygens_on_Hf": 0.44}, "Mg": {"effective_coordination_number": 3.95, "oxygen_bond_angstrom": 2.022, "share_of_its_oxygens_on_Si": 0.5, "share_of_its_oxygens_on_Hf": 0.5}}, "Si_O_Si_bridges": 39, "oxygens_on_one_Si": 18, "O_O_bonds": 0}, "structure_from_the_learned_potentials": {"cell_angstrom": [10.5, 10.5, 29.0], "elements": "O O O O Si Si O Si Si Si Si O O Si O O O O Si O O O Si O O O Si Si O Si Si Si Si O O O O Si O O O Si O Si O O O O Si O O O O O O Si Si O Si O O O O O Si O O O O Si O O Hf O O O O O O O O O O O O O O Hf O Hf O Hf O O Hf O O O O O Hf Hf O Hf O O O O O Hf O Hf Hf Hf O Hf O Hf O Hf O O O O O O Hf Hf Hf O Hf O O O Hf Hf Hf O O O O Hf Hf O Mg Mg In O O In O O O O O In In In O In O O O", "tags": "1110011010111111010010010010010001010111011110111000001101001110101001011121111211222112221122121211212122222221122212121212111222121121211211121111111111111111111", "positions_angstrom": [[2.423, 4.559, 11.597], [1.287, 9.803, 12.188], [5.276, 8.621, 17.659], [1.158, 9.436, 7.413], [10.282, 9.322, 8.219], [8.26, 7.673, 11.814], [5.319, 3.172, 11.459], [3.871, 9.848, 6.727], [0.056, 1.8, 13.191], [7.702, 5.45, 6.678], [3.958, 0.172, 9.608], [3.534, 0.819, 13.192], [1.068, 6.562, 10.556], [10.147, 5.828, 10.824], [1.519, 1.973, 12.411], [8.512, 0.437, 15.609], [6.388, 6.367, 6.479], [5.399, 10.024, 15.425], [8.786, 3.986, 9.072], [4.925, 8.612, 6.557], [10.105, 4.56, 9.781], [4.45, 1.598, 9.048], [5.206, 7.167, 7.24], [9.395, 8.765, 12.216], [5.641, 7.363, 8.805], [8.546, 9.056, 5.639], [2.332, 0.536, 12.138], [4.771, 2.083, 7.535], [7.656, 3.997, 5.944], [2.393, 5.645, 10.376], [1.164, 9.407, 5.801], [3.706, 4.853, 8.135], [9.131, 0.048, 6.042], [4.957, 4.839, 9.162], [3.899, 6.18, 7.2], [7.742, 3.608, 10.291], [9.299, 10.493, 7.672], [6.606, 4.097, 11.325], [7.008, 8.393, 11.137], [7.839, 6.856, 13.215], [9.624, 7.906, 7.758], [10.294, 9.898, 11.489], [10.14, 3.293, 13.616], [10.107, 0.351, 15.888], [5.036, 9.895, 10.494], [0.422, 7.996, 5.393], [2.757, 0.607, 10.594], [6.188, 5.72, 11.142], [5.211, 6.258, 9.936], [3.931, 3.467, 7.304], [6.352, 2.299, 7.403], [4.395, 0.877, 6.492], [0.125, 0.099, 5.336], [2.744, 9.601, 5.542], [8.174, 6.206, 15.954], [6.602, 3.626, 14.272], [9.46, 7.758, 6.123], [10.076, 5.483, 12.394], [7.792, 2.586, 6.75], [8.871, 6.288, 5.903], [5.582, 4.879, 14.548], [7.902, 3.642, 15.185], [8.861, 6.766, 10.606], [8.246, 1.367, 5.76], [5.867, 9.371, 11.785], [8.867, 2.793, 7.961], [9.754, 0.876, 12.059], [2.251, 5.004, 8.834], [7.91, 5.144, 8.284], [4.607, 8.778, 16.154], [3.472, 9.816, 8.315], [10.371, 9.608, 9.863], [8.891, 5.199, 14.286], [3.025, 4.142, 14.223], [1.457, 9.479, 23.662], [5.745, 0.843, 18.068], [3.11, 9.433, 16.051], [5.694, 2.302, 14.417], [2.7, 0.588, 18.294], [6.7, 5.981, 23.664], [3.207, 9.45, 20.076], [4.98, 8.396, 12.725], [1.772, 7.729, 21.845], [9.515, 9.484, 23.612], [9.511, 5.988, 23.619], [0.248, 7.166, 17.811], [5.654, 6.14, 19.096], [5.552, 0.731, 23.233], [4.302, 4.238, 21.652], [8.144, 5.984, 22.142], [0.301, 9.454, 19.227], [4.356, 7.841, 19.491], [4.302, 0.731, 21.647], [7.028, 4.233, 21.849], [4.558, 4.337, 19.442], [7.026, 0.732, 21.848], [0.416, 5.937, 19.995], [4.258, 5.991, 23.61], [4.796, 7.306, 15.529], [0.44, 2.323, 19.61], [5.556, 4.233, 23.236], [1.904, 2.452, 18.012], [7.026, 7.733, 21.851], [4.293, 0.696, 19.533], [1.775, 0.731, 21.845], [9.554, 0.732, 21.658], [9.514, 2.482, 23.613], [6.701, 9.483, 23.664], [1.772, 4.235, 21.839], [2.89, 9.48, 22.128], [4.259, 9.484, 23.602], [9.785, 0.685, 19.507], [6.98, 9.625, 18.486], [0.309, 0.731, 23.24], [9.553, 4.235, 21.66], [5.552, 7.732, 23.237], [6.628, 0.066, 12.528], [0.31, 4.232, 23.24], [8.364, 4.104, 18.068], [0.307, 7.73, 23.243], [3.213, 5.947, 20.026], [1.456, 5.977, 23.663], [8.41, 9.45, 20.045], [1.457, 2.484, 23.656], [3.104, 2.267, 16.308], [3.176, 2.612, 19.766], [7.049, 2.469, 18.45], [2.892, 5.982, 22.131], [8.142, 9.483, 22.141], [4.259, 2.483, 23.601], [9.813, 4.141, 19.538], [6.7, 2.482, 23.66], [0.256, 1.139, 17.204], [0.345, 0.922, 14.527], [8.144, 2.482, 22.139], [9.641, 7.687, 19.494], [2.891, 2.484, 22.126], [8.235, 0.746, 18.224], [8.414, 2.508, 20.038], [9.554, 7.729, 21.658], [8.378, 5.946, 19.803], [1.736, 5.935, 18.5], [7.345, 5.835, 17.903], [4.301, 7.731, 21.649], [9.839, 7.398, 16.137], [3.668, 0.69, 15.249], [1.252, 4.788, 13.483], [5.696, 9.484, 19.95], [2.856, 7.614, 18.117], [4.188, 4.016, 16.032], [0.693, 4.223, 17.992], [7.319, 4.073, 12.83], [3.71, 6.622, 10.484], [8.052, 7.847, 18.057], [5.707, 2.692, 19.861], [3.724, 3.004, 12.651], [1.673, 9.323, 17.615], [6.896, 0.504, 14.443], [0.136, 5.865, 14.939], [5.747, 6.874, 13.806], [3.202, 4.493, 17.85], [5.831, 4.044, 17.56], [0.028, 9.286, 16.131]]}, "structure_after_r2SCAN": {"cell_angstrom": [10.5, 10.5, 29.0], "elements": "O O O O Si Si O Si Si Si Si O O Si O O O O Si O O O Si O O O Si Si O Si Si Si Si O O O O Si O O O Si O Si O O O O Si O O O O O O Si Si O Si O O O O O Si O O O O Si O O Hf O O O O O O O O O O O O O O Hf O Hf O Hf O O Hf O O O O O Hf Hf O Hf O O O O O Hf O Hf Hf Hf O Hf O Hf O Hf O O O O O O Hf Hf Hf O Hf O O O Hf Hf Hf O O O O Hf Hf O Mg Mg In O O In O O O O O In In In O In O O O", "tags": "1110011010111111010010010010010001010111011110111000001101001110101001011121111211222112221122121211212122222221122212121212111222121121211211121111111111111111111", "positions_angstrom": [[2.386, 4.579, 11.549], [1.285, 9.765, 12.172], [5.258, 8.465, 17.414], [1.158, 9.436, 7.413], [10.282, 9.322, 8.219], [8.284, 7.645, 11.709], [5.28, 3.153, 11.422], [3.871, 9.848, 6.727], [0.092, 1.802, 13.096], [7.702, 5.45, 6.678], [3.972, 0.165, 9.584], [3.54, 0.798, 13.12], [1.063, 6.596, 10.497], [10.16, 5.827, 10.749], [1.536, 1.954, 12.276], [8.579, 0.427, 15.311], [6.388, 6.367, 6.479], [5.459, 9.844, 15.227], [8.786, 3.986, 9.072], [4.925, 8.612, 6.557], [10.126, 4.534, 9.745], [4.45, 1.598, 9.048], [5.206, 7.167, 7.24], [9.403, 8.727, 12.174], [5.641, 7.363, 8.805], [8.546, 9.056, 5.639], [2.333, 0.489, 12.092], [4.771, 2.083, 7.535], [7.656, 3.997, 5.944], [2.385, 5.675, 10.35], [1.164, 9.407, 5.801], [3.706, 4.853, 8.135], [9.131, 0.048, 6.042], [4.96, 4.849, 9.156], [3.899, 6.18, 7.2], [7.719, 3.588, 10.247], [9.299, 10.493, 7.672], [6.58, 4.052, 11.28], [7.054, 8.368, 11.0], [7.846, 6.808, 13.076], [9.624, 7.906, 7.758], [10.3, 9.872, 11.468], [10.165, 3.281, 13.533], [10.139, 0.324, 15.689], [5.078, 9.866, 10.388], [0.422, 7.996, 5.393], [2.756, 0.534, 10.554], [6.164, 5.688, 11.149], [5.21, 6.264, 9.936], [3.931, 3.467, 7.304], [6.352, 2.299, 7.403], [4.395, 0.877, 6.492], [0.125, 0.099, 5.336], [2.744, 9.601, 5.542], [8.061, 6.183, 15.739], [6.602, 3.522, 14.176], [9.46, 7.758, 6.123], [10.064, 5.47, 12.305], [7.792, 2.586, 6.75], [8.871, 6.288, 5.903], [5.563, 4.775, 14.346], [7.892, 3.566, 15.099], [8.882, 6.755, 10.494], [8.246, 1.367, 5.76], [5.918, 9.341, 11.655], [8.867, 2.793, 7.961], [9.766, 0.854, 12.005], [2.251, 5.004, 8.834], [7.91, 5.144, 8.284], [4.574, 8.639, 15.923], [3.472, 9.816, 8.315], [10.38, 9.591, 9.85], [8.857, 5.137, 14.172], [2.981, 4.135, 14.116], [1.393, 9.417, 23.386], [5.668, 0.771, 17.777], [3.121, 9.374, 15.845], [5.707, 2.195, 14.347], [2.639, 0.539, 18.041], [6.635, 5.919, 23.389], [3.135, 9.371, 19.78], [5.044, 8.361, 12.592], [1.707, 7.667, 21.57], [9.45, 9.422, 23.337], [9.447, 5.926, 23.344], [0.197, 7.132, 17.579], [5.598, 6.063, 18.899], [5.488, 0.669, 22.958], [4.237, 4.176, 21.376], [8.079, 5.922, 21.867], [0.248, 9.412, 18.993], [4.297, 7.76, 19.232], [4.237, 0.669, 21.371], [6.963, 4.171, 21.573], [4.495, 4.265, 19.219], [6.962, 0.67, 21.573], [0.347, 5.875, 19.739], [4.193, 5.929, 23.334], [4.67, 7.166, 15.28], [0.386, 2.282, 19.382], [5.491, 4.171, 22.961], [1.857, 2.408, 17.773], [6.961, 7.671, 21.576], [4.245, 0.628, 19.268], [1.71, 0.669, 21.569], [9.49, 0.671, 21.383], [9.449, 2.42, 23.338], [6.636, 9.421, 23.389], [1.708, 4.173, 21.564], [2.825, 9.418, 21.853], [4.194, 9.422, 23.326], [9.726, 0.648, 19.233], [6.921, 9.558, 18.219], [0.245, 0.669, 22.964], [9.489, 4.173, 21.384], [5.487, 7.67, 22.962], [6.684, 0.057, 12.35], [0.245, 4.17, 22.965], [8.3, 4.06, 17.833], [0.243, 7.668, 22.968], [3.143, 5.889, 19.767], [1.392, 5.916, 23.387], [8.341, 9.4, 19.768], [1.392, 2.423, 23.38], [3.121, 2.228, 16.123], [3.12, 2.553, 19.519], [6.994, 2.405, 18.164], [2.828, 5.92, 21.856], [8.077, 9.421, 21.865], [4.195, 2.421, 23.325], [9.758, 4.073, 19.278], [6.636, 2.42, 23.385], [0.199, 1.13, 17.022], [0.474, 0.922, 14.402], [8.079, 2.42, 21.864], [9.584, 7.65, 19.243], [2.826, 2.422, 21.851], [8.169, 0.68, 17.928], [8.351, 2.428, 19.752], [9.49, 7.668, 21.383], [8.312, 5.913, 19.55], [1.661, 5.87, 18.25], [7.272, 5.786, 17.704], [4.237, 7.669, 21.373], [9.737, 7.413, 15.946], [3.747, 0.636, 15.148], [1.233, 4.843, 13.426], [5.629, 9.43, 19.672], [2.822, 7.516, 17.831], [4.161, 4.011, 15.851], [0.626, 4.164, 17.726], [7.346, 3.969, 12.746], [3.71, 6.63, 10.474], [8.025, 7.805, 17.782], [5.656, 2.61, 19.577], [3.636, 2.984, 12.544], [1.669, 9.245, 17.42], [6.9, 0.415, 14.275], [0.074, 5.869, 14.838], [5.767, 6.781, 13.635], [3.141, 4.435, 17.637], [5.783, 4.012, 17.322], [0.038, 9.262, 15.934]]}, "run_times": ["melt and quench of 2 cells with the learned potential PET-MAD, 64 runs (163 atoms): 2,043 to 5,865 s each on 4 vCPUs (AMD EPYC, Intel Xeon).", "r²SCAN relaxation, 128 runs (163 atoms): 87 to 713 s each on 16 vCPUs (AMD EPYC, Intel Xeon).", "HSE06 single point, 4 runs (163 atoms): 634 to 851 s each on 16 vCPUs (AMD EPYC, Intel Xeon)."]}